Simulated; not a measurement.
{"formula": "HgZnTe2", "space_group": "Pmn2_1", "property": "Seebeck coefficient against doping and temperature", "of": {"carriers": "electrons"}, "method": {"name": "Boltzmann equation at a constant relaxation time, on HSE06's bands with spin–orbit coupling, as our own script fitted them to its levels and r²SCAN's", "program": "The DFT code and BoltzTraP2 26.3.1", "known_error": "In our tests on 16 doped crystals with gaps under 1 eV in r²SCAN, it missed 66 measured coefficients by 20 μV/K in the median, and nine in ten by under 70."}, "notes": ["BoltzTraP2 interpolated the bands from 131 k-points that symmetry leaves distinct, and misses further points near the edges by about 1 meV.", "Each mass is that of one parabolic band with as many electrons and the same conductivity or Seebeck coefficient. Those are of the electrons alone, and count the undoped crystal's own among them.", "The values without an axis are for grains of all orientations side by side.", "While one sign of carrier conducts, the coefficient depends on how the relaxation time changes with energy, and not on its length. The second set of values has scattering in proportion to the density of states, which in doped crystals missed measurements by more, nearly always falling short, and sometimes had the wrong sign.", "Doping only moves the Fermi level in the static crystal's bands, which is crude at 10²¹ per cm³. Phonon drag and polarons are left out, and whether the crystal can be so doped or so heated isn't calculated.", "The remaining notes are on the crystal's structure and ground state.", "The ground state's two gaps alone don't show whether spin–orbit coupling has inverted the bands.", "With spin–orbit coupling a gap in r²SCAN+rVV10 is usually too narrow, unless the bands are inverted, so it needn't be nearer the real one than the gap without."], "caution": "Some of these results are doubtful; see the notes after them.", "values": {"net_doping_per_cm3": [1e+18, 1e+19, 1e+20, 1e+21], "seebeck_coefficient_microvolt_per_K": {"300 K": [-166, -52, null, null], "600 K": [-254, -100, null, null], "900 K": [-310, -144, null, null]}, "seebeck_coefficient_with_scattering_by_density_of_states_microvolt_per_K": {"300 K": [-115, -19, null, null], "600 K": [-191, -46, null, null], "900 K": [-241, -75, null, null]}, "seebeck_coefficient_by_axis_microvolt_per_K": {"a": {"300 K": [-165, -51, null, null], "600 K": [-252, -99, null, null], "900 K": [-307, -144, null, null]}, "b": {"300 K": [-166, -52, null, null], "600 K": [-254, -102, null, null], "900 K": [-312, -147, null, null]}, "c": {"300 K": [-166, -52, null, null], "600 K": [-254, -100, null, null], "900 K": [-309, -142, null, null]}}, "conductivity_over_relaxation_time_1e18_per_ohm_m_s": {"300 K": [0.36, 2.8, null, null], "600 K": [0.32, 2.6, null, null], "900 K": [0.28, 2.4, null, null]}, "conductivity_over_relaxation_time_by_axis_1e18_per_ohm_m_s": {"a": {"300 K": [0.38, 2.9, null, null], "600 K": [0.33, 2.7, null, null], "900 K": [0.3, 2.5, null, null]}, "b": {"300 K": [0.34, 2.6, null, null], "600 K": [0.3, 2.5, null, null], "900 K": [0.27, 2.3, null, null]}, "c": {"300 K": [0.35, 2.8, null, null], "600 K": [0.32, 2.6, null, null], "900 K": [0.28, 2.4, null, null]}}, "undoped_seebeck_coefficient_microvolt_per_K": {"600 K": -434, "900 K": -307}, "undoped_seebeck_coefficient_with_scattering_by_density_of_states_microvolt_per_K": {"600 K": -612, "900 K": -410}, "undoped_seebeck_coefficient_by_axis_microvolt_per_K": {"a": {"600 K": -283, "900 K": -224}, "b": {"600 K": -516, "900 K": -359}, "c": {"600 K": -550, "900 K": -359}}, "undoped_conductivity_over_relaxation_time_1e18_per_ohm_m_s": {"600 K": 0.002, "900 K": 0.039}, "undoped_conductivity_over_relaxation_time_by_axis_1e18_per_ohm_m_s": {"a": {"600 K": 0.0024, "900 K": 0.045}, "b": {"600 K": 0.0018, "900 K": 0.035}, "c": {"600 K": 0.0018, "900 K": 0.037}}, "undoped_carriers_of_each_sign_per_cm3": {"600 K": 5200000000000000.0, "900 K": 1.2e+17}, "fermi_level_above_the_conduction_band_bottom_eV": {"300 K": [0.04, 0.2, null, null], "600 K": [-0.01, 0.18, null, null], "900 K": [-0.08, 0.15, null, null]}, "conductivity_mass_in_electron_masses": {"300 K": [0.079, 0.1, null, null], "600 K": [0.089, 0.11, null, null], "900 K": [0.1, 0.12, null, null]}, "seebeck_mass_in_electron_masses": {"300 K": [0.071, 0.081, null, null], "600 K": [0.075, 0.084, null, null], "900 K": [0.081, 0.089, null, null]}, "highest_power_factor_over_relaxation_time_1e10_W_per_m_K2_s": {"300 K": 1.0, "600 K": 2.7, "900 K": 6.0}, "doping_at_that_power_factor_per_cm3": {"300 K": 2e+18, "600 K": 5e+18, "900 K": 7e+19}, "seebeck_coefficient_at_that_power_factor_microvolt_per_K": {"300 K": -135, "600 K": -134, "900 K": -74}, "with_a_coefficient_of_at_least_100_microvolt_per_K": {"highest_power_factor_over_relaxation_time_1e10_W_per_m_K2_s": {"900 K": 5.1}, "doping_at_that_power_factor_per_cm3": {"900 K": 1e+19}, "seebeck_coefficient_at_that_power_factor_microvolt_per_K": {"900 K": -123}}, "gap_of_these_bands_eV": 0.72}, "structure": {"cell": {"a": 4.429, "b": 7.731, "c": 7.295}, "sites": [["Hg", "2a", 0, 0.0959, 0], ["Zn", "2a", 0, 0.421, 0.4995], ["Te", "2a", 0, 0.0993, 0.6144], ["Te", "2a", 0, 0.4362, 0.1357]], "relaxed_in": "r²SCAN+rVV10", "starting_structure": "a calculated one from the Alexandria database"}, "ground_state": {"method": "r²SCAN+rVV10", "program": "dft", "energy_above_hull_meV_per_atom": 18, "magnetic_order": "none"}, "notes_on_the_results": {"notes": ["The bands are r²SCAN's, corrected by a fit to HSE06's own levels at 39 k-points. Near the edges the fit misses a point that is left out of it by about 2 meV, on average.", "The bands have a gap of 0.72 eV, against a gap of 0.32 eV in r²SCAN with spin–orbit coupling. HSE06 was made self-consistent on a thin k-mesh, which can widen a narrow gap by about 0.05 eV.", "Within 0.3 eV of their bottom, the conduction bands have minima at Γ (one valley).", "The undoped values hang on the gap, and the coefficient above all on the assumption that electrons and holes have the same relaxation time. At 600 K they hold only for a perfect crystal, since a real one's defects can outnumber so few carriers. At 300 K the gap is too wide for the sums to give them.", "A null Seebeck coefficient at one doping is where the Fermi level would lie over 0.5 eV beyond the gap, which wasn't calculated.", "The highest power factor is sought among the dopings of 10¹⁷ to 10²¹ per cm³ that give the coefficient the carriers' own sign, and leave the Fermi level within 0.5 eV of the gap. At 900 K it is still rising at one of those limits. At 900 K its coefficient is under 100 μV/K in size, so the carriers' own conduction of heat would leave a poor thermoelectric.", "The remaining notes are on the crystal's structure and ground state.", "Another structure of this formula, one built by analogy in space group I-42d, lies 16 meV per atom below the crystal.", "In r²SCAN+rVV10, a gap as narrow as this crystal's is often half the real one, or less."]}, "run_times": {"this_property": ["r²SCAN single point, 2 runs (8 atoms): 15 s (160 k-points) and 17 s (54 k-points) on 4 vCPUs (AMD EPYC).", "r²SCAN single point with band energies (8 atoms, 90 k-points, bands at 120 k-points): 13 s on 16 vCPUs (AMD EPYC).", "r²SCAN single point with band energies (8 atoms, 90 k-points, bands at 4 k-points): 22 s on 4 vCPUs (AMD EPYC).", "r²SCAN+SOC single point with band energies, 6 runs (8 atoms, 72 k-points): from 21 s (bands at 10 k-points) to 38 s (bands at 25 k-points) on 16 vCPUs (Intel Xeon), summing to 2.9 min.", "Gaussian-process model of a hybrid's correction to the bands, 3 runs: 1 s each on 4 vCPUs (AMD EPYC), summing to 3 s.", "HSE06+SOC single point with band energies, 2 runs (8 atoms, 16 k-points, light settings): 3.6 min (bands at 12 k-points) and 5.5 min (bands at 18 k-points) on 16 vCPUs (Intel Xeon).", "BoltzTraP2, band interpolation and Boltzmann transport (8 atoms, 12 bands, 131 irreducible k-points): 9 s on 4 vCPUs (AMD EPYC).", "BoltzTraP2, band interpolation and search for valleys (8 atoms, 12 bands, 131 irreducible k-points): 6 s on 4 vCPUs (AMD EPYC).", "Together these used 3.3 vCPU-hours."]}}